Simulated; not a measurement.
{"material": "amorphous SiO₂/largely crystalline HfO₂ with an oxide layer of 75% Mo and 25% Ta", "family": "dipole layers between amorphous silica and largely crystalline hafnia", "design": {"dopant": "Ta", "codopant": "Mo", "share": 75}, "added_cations_1e14_per_cm2": {"Mo": 5.44, "Ta": 1.81}, "method": "Learned potentials made this structure. NEP89 quenched the two films, and PET-MAD relaxed them, and then, with every mass set to 25 u, melted the middle of the stack at 5000 K, held it at 3200 K for 4.5 ps, cooled it to 1400 K in 9 ps and then to 100 K, and relaxed it. r²SCAN at 500 eV (PAW, Γ point, dipole correction) then relaxed it for up to 12 steps, towards 0.12 eV/Å. Atoms tagged 0 stayed where the potentials put them, and those tagged 2 moved as one body. The undoped stacks' and crystalline oxides' values were calculated beforehand in the DFT code, with the same PAW files. A threshold shift is the vacuum step of a blank, which is the same stack with a layer of HfO₂, less this stack's.", "check_against_measurements": "This method missed its check: for six elements, differences between mean shifts were 0.32 V off, where 0.25 was allowed and predicting no change gives 0.44. That supports a large change's direction, and not its size. The other quantities are unchecked. No measured shift was compared for Mo.", "limits": "There is no silicon channel, gate metal or fixed charge, and the layer was put at the interface by hand. The potentials have no explicit long-range electrostatics. PET-MAD's energies favour large dipoles more than r²SCAN's do, so it probably exaggerates differences between layers. The slab's free faces can set its gap. The melt's height is fixed by an assumed volume for each oxide, which the added thickness mostly repeats.", "note": "This is one small glass. Its step scatters from glass to glass by 0.6 to 1.2 V, depending on the layer, so only the mean of many is a prediction. A state's shares are as the DFT code divides it among the atoms, and another division would give other shares.", "zero_of_the_shifts": "The blank only adds HfO₂ to HfO₂, which should shift nothing, yet its vacuum step lies 0.26 ± 0.05 V from that of the stack with no layer, for an unknown cause. So the zero of these shifts is unsure by about that much, and those from the blank were mostly more negative than the measured ones.", "threshold_shift_of_all_cells_V": {"mean": -0.42, "standard_error": 0.08, "cells": 127, "mean_from_the_stack_with_no_layer": -0.156}, "r2SCAN": {"vacuum_step_hafnia_less_silica_eV": -1.151, "slab_gap_eV": 1.877, "highest_filled_state_shares": {"Si": 0.0, "O": 0.93, "Hf": 0.07, "Mo": 0.0, "Ta": 0.0}, "lowest_empty_state_shares": {"Si": 0.0, "O": 0.36, "Hf": 0.02, "Mo": 0.59, "Ta": 0.03}, "threshold_shift_V": -0.702, "largest_force_left_eV_per_angstrom": 0.05, "dopants": {"Mo": {"effective_coordination_number": 4.37, "oxygen_bond_angstrom": 1.813, "share_of_its_oxygens_on_Si": 0.15, "share_of_its_oxygens_on_Hf": 0.41}, "Ta": {"effective_coordination_number": 4.61, "oxygen_bond_angstrom": 1.909, "share_of_its_oxygens_on_Si": 0.1, "share_of_its_oxygens_on_Hf": 0.2}}, "Si_O_Si_bridges": 45, "oxygens_on_one_Si": 6, "O_O_bonds": 0}, "structure_from_the_learned_potentials": {"cell_angstrom": [10.5, 10.5, 31.0], "elements": "Si Si Si O O O O O Si O O O O O O O O O Si O Si O O O Si O O O O O Si O Si O O Si Si O Si Si Si O O O Si O O O Si O O Si O Si Si O O O O O O O O Si O O O Si Si O Si Si Hf O O Hf Hf O Hf O O O O O O Hf O Hf O Hf Hf O O Hf Hf O O O O Hf O O Hf O O O O Hf Hf Hf O Hf O O O O O Hf O O O O O Hf O Hf Hf O Hf O O O Hf O Hf O O O O O Hf O O O Mo O O O O Mo O O Ta Mo O O Mo O O O O O O O O Mo Ta O O O O O O O Mo", "tags": "1010001100100101101101001010101101011000111101100110110100011001010110001221222122211212222212121222111211211122111121211121212211112222212111211111111111111111111111111111111", "positions_angstrom": [[4.591, 8.076, 13.524], [5.356, 6.507, 6.114], [5.537, 1.576, 9.454], [4.18, 5.397, 5.953], [1.628, 4.806, 5.881], [1.114, 8.47, 8.048], [4.926, 2.482, 10.633], [5.024, 4.09, 12.69], [8.049, 5.33, 6.326], [6.78, 2.412, 8.779], [0.623, 2.034, 12.949], [6.089, 2.103, 6.262], [2.906, 4.525, 8.177], [3.299, 2.141, 12.663], [0.042, 10.028, 6.249], [8.9, 3.119, 11.866], [4.68, 6.682, 12.713], [6.75, 5.894, 5.521], [2.986, 5.587, 9.393], [5.228, 9.187, 12.48], [1.043, 8.726, 6.456], [5.518, 8.086, 10.022], [2.514, 9.02, 5.897], [9.442, 9.755, 8.582], [0.496, 1.728, 9.768], [4.476, 9.098, 7.8], [3.508, 9.57, 10.552], [7.927, 3.803, 6.834], [0.78, 9.304, 15.721], [8.487, 1.21, 7.031], [9.753, 4.142, 10.949], [1.945, 1.121, 10.19], [0.017, 8.71, 9.206], [10.438, 5.144, 12.022], [3.513, 2.834, 6.24], [2.042, 1.309, 13.239], [9.626, 1.718, 12.297], [0.571, 7.324, 5.795], [4.574, 1.642, 6.613], [4.758, 7.742, 8.634], [4.796, 2.555, 12.232], [9.919, 1.035, 10.816], [5.895, 0.17, 10.224], [5.887, 1.605, 12.979], [0.358, 5.767, 6.234], [0.375, 3.306, 10.085], [0.856, 9.218, 10.463], [5.62, 6.753, 7.697], [9.351, 6.058, 8.76], [1.619, 5.783, 10.223], [8.894, 4.951, 9.848], [4.083, 9.208, 6.219], [4.145, 5.248, 10.493], [1.353, 5.862, 11.82], [9.804, 0.37, 7.453], [9.682, 7.395, 9.596], [4.896, 7.964, 5.495], [0.142, 5.61, 7.855], [4.504, 1.344, 8.218], [8.772, 0.926, 13.389], [2.575, 5.106, 12.579], [0.369, 1.413, 8.158], [4.37, 0.25, 5.796], [4.123, 5.299, 12.122], [9.456, 5.36, 5.499], [1.358, 7.391, 12.333], [3.315, 7.041, 8.8], [2.068, 10.164, 10.898], [5.087, 9.412, 10.862], [8.207, 6.273, 7.646], [3.06, 4.377, 6.554], [7.349, 2.369, 7.243], [6.353, 7.717, 19.986], [9.824, 5.185, 25.449], [6.327, 7.992, 25.504], [8.056, 10.263, 21.362], [1.078, 9.143, 25.073], [9.826, 10.435, 25.45], [8.075, 3.892, 25.078], [2.764, 1.032, 21.761], [1.076, 7.673, 23.683], [1.074, 5.148, 23.491], [2.825, 5.185, 25.445], [1.728, 3.268, 15.815], [8.036, 1.384, 19.928], [2.826, 1.309, 23.975], [9.581, 3.897, 21.128], [8.078, 9.142, 25.078], [6.323, 2.742, 25.505], [6.325, 1.306, 23.98], [1.075, 3.893, 25.073], [8.073, 2.421, 23.691], [6.585, 3.848, 21.228], [2.827, 6.559, 23.975], [6.108, 2.158, 20.235], [4.584, 10.398, 23.492], [2.863, 1.596, 17.839], [2.827, 7.995, 25.5], [4.581, 5.149, 23.493], [4.576, 3.893, 25.075], [4.608, 0.813, 19.861], [2.869, 5.816, 21.749], [1.087, 10.12, 21.387], [8.076, 7.672, 23.689], [9.832, 9.027, 21.614], [8.168, 7.466, 15.67], [8.075, 5.146, 23.495], [4.7, 5.062, 21.306], [9.675, 7.621, 20.135], [2.845, 2.034, 19.914], [4.578, 7.673, 23.687], [9.824, 1.307, 23.977], [1.802, 7.748, 17.427], [8.099, 6.327, 19.855], [9.884, 2.932, 18.133], [6.28, 6.388, 21.814], [8.075, 10.396, 23.495], [4.411, 9.851, 21.322], [6.325, 5.183, 25.452], [9.827, 1.09, 21.827], [4.243, 3.203, 20.839], [2.623, 8.961, 21.571], [1.074, 10.398, 23.491], [9.976, 2.236, 20.074], [9.829, 7.994, 25.501], [9.504, 10.357, 15.059], [4.579, 9.143, 25.075], [1.074, 2.422, 23.684], [1.012, 5.072, 21.364], [6.442, 8.091, 17.78], [6.376, 1.076, 21.903], [0.994, 6.286, 19.731], [6.327, 6.556, 23.978], [4.576, 2.423, 23.685], [9.825, 6.558, 23.976], [6.326, 10.433, 25.454], [2.827, 10.435, 25.443], [9.333, 4.227, 15.566], [2.824, 2.745, 25.499], [3.107, 8.403, 14.079], [8.049, 5.13, 21.421], [5.732, 3.286, 18.486], [9.826, 2.744, 25.502], [9.862, 6.353, 21.832], [10.419, 3.291, 16.425], [7.413, 10.227, 15.206], [10.154, 9.038, 13.595], [6.317, 5.556, 16.749], [6.356, 9.071, 21.58], [1.191, 8.17, 14.048], [4.587, 8.477, 19.889], [5.286, 5.772, 19.432], [2.033, 5.957, 18.062], [4.866, 4.716, 17.777], [9.442, 9.99, 17.127], [9.687, 7.421, 17.913], [6.592, 7.292, 16.24], [3.776, 6.129, 17.12], [5.518, 7.942, 14.861], [1.044, 0.966, 19.81], [2.361, 1.002, 14.783], [10.16, 1.639, 15.707], [0.818, 6.757, 14.844], [1.966, 10.349, 12.51], [1.388, 3.377, 20.447], [0.21, 8.777, 17.575], [3.194, 2.117, 16.141], [0.772, 5.056, 17.203], [8.089, 8.899, 19.807], [7.183, 2.513, 15.435], [0.538, 9.089, 19.338], [4.372, 3.618, 16.297], [4.896, 1.056, 15.556], [3.175, 4.362, 18.674], [6.47, 1.185, 14.721]]}, "structure_after_r2SCAN": {"cell_angstrom": [10.5, 10.5, 31.0], "elements": "Si Si Si O O O O O Si O O O O O O O O O Si O Si O O O Si O O O O O Si O Si O O Si Si O Si Si Si O O O Si O O O Si O O Si O Si Si O O O O O O O O Si O O O Si Si O Si Si Hf O O Hf Hf O Hf O O O O O O Hf O Hf O Hf Hf O O Hf Hf O O O O Hf O O Hf O O O O Hf Hf Hf O Hf O O O O O Hf O O O O O Hf O Hf Hf O Hf O O O Hf O Hf O O O O O Hf O O O Mo O O O O Mo O O Ta Mo O O Mo O O O O O O O O Mo Ta O O O O O O O Mo", "tags": "1010001100100101101101001010101101011000111101100110110100011001010110001221222122211212222212121222111211211122111121211121212211112222212111211111111111111111111111111111111", "positions_angstrom": [[4.621, 8.13, 13.522], [5.356, 6.507, 6.114], [5.532, 1.591, 9.444], [4.18, 5.397, 5.953], [1.628, 4.806, 5.881], [1.114, 8.47, 8.048], [4.883, 2.526, 10.575], [5.036, 4.123, 12.674], [8.049, 5.33, 6.326], [6.78, 2.412, 8.779], [0.643, 1.959, 12.946], [6.089, 2.103, 6.262], [2.906, 4.525, 8.177], [3.333, 2.18, 12.638], [0.042, 10.028, 6.249], [8.936, 3.159, 11.881], [4.721, 6.721, 12.736], [6.75, 5.894, 5.521], [2.992, 5.588, 9.395], [5.204, 9.235, 12.449], [1.043, 8.726, 6.456], [5.526, 8.098, 10.012], [2.514, 9.02, 5.897], [9.442, 9.755, 8.582], [0.494, 1.747, 9.763], [4.476, 9.098, 7.8], [3.513, 9.582, 10.479], [7.927, 3.803, 6.834], [0.909, 9.475, 15.653], [8.487, 1.21, 7.031], [9.78, 4.176, 10.956], [1.941, 1.148, 10.192], [0.017, 8.71, 9.206], [10.46, 5.181, 12.03], [3.513, 2.834, 6.24], [2.109, 1.308, 13.231], [9.636, 1.743, 12.28], [0.571, 7.324, 5.795], [4.574, 1.642, 6.613], [4.758, 7.742, 8.634], [4.825, 2.597, 12.178], [9.901, 1.061, 10.8], [5.899, 0.194, 10.214], [5.988, 1.666, 12.822], [0.358, 5.767, 6.234], [0.391, 3.324, 10.092], [0.853, 9.255, 10.451], [5.62, 6.753, 7.697], [9.351, 6.058, 8.76], [1.624, 5.791, 10.222], [8.902, 4.958, 9.854], [4.083, 9.208, 6.219], [4.152, 5.284, 10.502], [1.369, 5.908, 11.818], [9.804, 0.37, 7.453], [9.69, 7.393, 9.597], [4.896, 7.964, 5.495], [0.142, 5.61, 7.855], [4.504, 1.344, 8.218], [8.715, 1.026, 13.386], [2.593, 5.181, 12.594], [0.369, 1.413, 8.158], [4.37, 0.25, 5.796], [4.145, 5.351, 12.132], [9.456, 5.36, 5.499], [1.346, 7.45, 12.297], [3.315, 7.041, 8.8], [2.088, 10.181, 10.868], [5.086, 9.432, 10.834], [8.207, 6.273, 7.646], [3.06, 4.377, 6.554], [7.349, 2.369, 7.243], [6.626, 7.843, 19.897], [10.101, 5.293, 25.334], [6.604, 8.1, 25.39], [8.336, 10.392, 21.244], [1.354, 9.251, 24.958], [10.103, 10.543, 25.335], [8.352, 4.0, 24.963], [3.042, 1.157, 21.65], [1.353, 7.781, 23.568], [1.351, 5.257, 23.376], [3.102, 5.293, 25.33], [1.922, 3.413, 15.551], [8.327, 1.52, 19.815], [3.103, 1.417, 23.86], [9.866, 4.033, 21.005], [8.355, 9.25, 24.963], [6.6, 2.85, 25.39], [6.602, 1.414, 23.865], [1.352, 4.001, 24.958], [8.35, 2.53, 23.576], [6.865, 3.966, 21.097], [3.104, 6.667, 23.86], [6.387, 2.284, 20.104], [4.861, 10.506, 23.377], [3.065, 1.822, 17.704], [3.104, 8.103, 25.385], [4.858, 5.257, 23.378], [4.853, 4.001, 24.96], [4.874, 0.943, 19.72], [3.151, 5.932, 21.636], [1.359, 10.236, 21.281], [8.353, 7.78, 23.574], [10.106, 9.143, 21.524], [8.272, 7.738, 15.56], [8.352, 5.254, 23.38], [4.978, 5.18, 21.181], [9.949, 7.746, 20.037], [3.115, 2.148, 19.824], [4.855, 7.781, 23.572], [10.1, 1.415, 23.863], [2.059, 7.974, 17.305], [8.384, 6.459, 19.755], [10.207, 3.163, 18.05], [6.558, 6.501, 21.707], [8.352, 10.505, 23.38], [4.699, 9.99, 21.209], [6.602, 5.291, 25.337], [10.111, 1.215, 21.71], [4.534, 3.311, 20.716], [2.906, 9.099, 21.469], [1.351, 10.506, 23.376], [10.262, 2.373, 19.965], [10.106, 8.102, 25.386], [9.639, 10.567, 15.106], [4.856, 9.251, 24.961], [1.35, 2.53, 23.569], [1.295, 5.212, 21.238], [6.627, 8.261, 17.705], [6.636, 1.189, 21.768], [1.279, 6.447, 19.621], [6.604, 6.664, 23.864], [4.853, 2.532, 23.571], [10.102, 6.666, 23.862], [6.603, 10.541, 25.339], [3.104, 10.544, 25.329], [9.59, 4.526, 15.562], [3.101, 2.853, 25.384], [3.126, 8.419, 14.068], [8.325, 5.247, 21.311], [6.074, 3.458, 18.359], [10.103, 2.852, 25.387], [10.138, 6.475, 21.721], [10.684, 3.529, 16.331], [7.578, 10.57, 15.367], [10.238, 9.277, 13.562], [6.586, 5.7, 16.645], [6.639, 9.19, 21.482], [1.205, 8.289, 13.985], [4.855, 8.599, 19.798], [5.608, 5.917, 19.343], [2.369, 6.211, 17.947], [5.122, 4.858, 17.7], [9.667, 10.208, 17.158], [9.928, 7.573, 17.789], [6.725, 7.454, 16.174], [4.112, 6.388, 17.063], [5.59, 8.086, 14.829], [1.318, 1.095, 19.693], [2.476, 1.035, 14.771], [10.257, 1.884, 15.628], [0.741, 6.925, 14.822], [2.063, 10.351, 12.487], [1.679, 3.509, 20.342], [0.434, 8.95, 17.505], [3.38, 2.276, 15.994], [1.195, 5.208, 17.075], [8.371, 9.03, 19.703], [7.336, 2.881, 15.104], [0.814, 9.225, 19.264], [4.517, 3.83, 16.258], [5.091, 1.372, 15.369], [3.494, 4.613, 18.659], [6.707, 1.435, 14.562]]}, "run_times": ["melt and quench of 2 cells with the learned potential PET-MAD, 64 runs (175 atoms): 2,414 to 6,155 s each on 4 vCPUs (AMD EPYC, Intel Xeon).", "r²SCAN relaxation, 128 runs (175 atoms): 132 to 1,248 s each on 16 vCPUs (AMD EPYC, Intel Xeon).", "HSE06 single point, 4 runs (175 atoms): 655 to 1,782 s each on 16 vCPUs (AMD EPYC, Intel Xeon)."]}